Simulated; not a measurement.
{"formula": "RuRh2Au", "space_group": "P4/mmm", "property": "orbital make-up of the electronic states", "method": {"name": "r²SCAN, with Löwdin's projections of the states", "program": "our DFT code", "known_error": "In our tests on 61 crystals, our DFT code and VASP agreed within 0.05 eV on a centre and 1 point on a share nine times in ten, but another choice of orbitals often changes a share by 10 to 60% of itself, and typically moves a centre by 0.1 eV, or by 0.3 for an early metal's d and 0.7 for a metal's p."}, "notes": ["Our DFT code projects the states on free atoms' orbitals, made orthogonal by Löwdin's method, and our own script averages over energy, so counts and shares are approximate.", "A shell's centre is the mean energy of the middle 80% of its filled states, over all its element's atoms, and its marks are the means around their 10% and 90% points. Its count includes its share of the bonds, so a formally empty shell has one too.", "Energies are from the Fermi level, and states are counted down to −12 eV. A shell may have gaps between its marks, so its centre is a mean and needn't be a level. Weight in a distant band can pull a mark far out, and the centre too.", "Densities of states are of both spins, and are converged to about 5%, except beside narrow peaks and in dips. Those at the Fermi level are averaged over about 0.1 eV, so beside a steep edge they take in its tail.", "The rest of the states lies in shells that aren't named, such as most elements' outer s, or in no orbital, as between the atoms. Most metals' empty p shells aren't projected on, so their neighbours' counts and shares take in part of that weight.", "These states are calculated without spin–orbit coupling, which would split Au 5d."], "structure": {"cell": {"a": 2.732, "c": 7.825}, "sites": [["Ru", "1a", 0, 0, 0], ["Rh", "2h", 0.5, 0.5, 0.2294], ["Au", "1b", 0, 0, 0.5]], "relaxed_in": "r²SCAN", "starting_structure": "a calculated one from the Alexandria database"}, "values": {"filled_shells": {"Ru 4d": {"electrons_per_atom": 7.1, "centre_eV": -3.27, "lower_mark_eV": -5.5, "upper_mark_eV": -0.6}, "Rh 4d": {"electrons_per_atom": 8.2, "centre_eV": -2.72, "lower_mark_eV": -5.4, "upper_mark_eV": -0.6}, "Au 5d": {"electrons_per_atom": 9.7, "centre_eV": -4.55, "lower_mark_eV": -6.4, "upper_mark_eV": -2.0}}, "states_at_the_fermi_level_per_eV_per_atom": 0.87, "mean_states_per_eV_per_atom_in_ranges_from_the_fermi_level": {"−1.5 to 0 eV": 1.22, "−0.3 to 0 eV": 1.15, "0 to 0.3 eV": 0.78, "0 to 1.5 eV": 0.93}, "shares_at_the_fermi_level_percent": {"Rh 4d": 51, "Ru 4d": 32, "Au 5d": 8, "the rest": 9}, "states_at_the_fermi_level_per_eV_per_atom_of_its_element": {"Ru 4d": 1.13, "Rh 4d": 0.89, "Au 5d": 0.27}}, "ground_state": {"method": "r²SCAN", "program": "our DFT code", "energy_above_hull_meV_per_atom": 78, "magnetic_order": "none"}, "notes_on_the_results": {"notes": ["Within 1.5 eV of the Fermi level the density of states, per eV and atom and averaged over about 0.1 eV, is highest (1.47) at −0.95 eV. Within 1.5 eV of the Fermi level it is lowest (0.35) at the upper end of that range."]}, "run_times": {"this_property": ["Our DFT code, r²SCAN single point with density of states (4 atoms, 845 k-points, 5,184-point k-mesh for the density of states): 14 s on 4 vCPUs (AMD EPYC)."]}}